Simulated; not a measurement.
{"formula": "Tl3La2HoS6", "space_group": "C2/m", "property": "band gap", "method": {"name": "HSE06, without phonons or spin–orbit coupling, but for the values that name the coupling", "program": "our DFT code", "known_error": "In our tests on six semiconductors with 4f electrons in the core, HSE06's gap was narrower than the measured one, mostly an edge of absorption, by 0.35 eV on average and by up to 0.6."}, "notes": ["HSE06's band edges were sought on its k-mesh, at points where the ground state's bands lie at or near their edges, and where its own levels pointed to a narrower gap. So a place that symmetry doesn't fix is usually taken from those bands, and is only rough.", "Real 4f levels can lie within the gap, and absorb light below it.", "Coordinates of k are in the reciprocal axes of the conventional cell.", "The remaining notes are on the crystal's structure and ground state.", "Ho is calculated as trivalent, with its 4f electrons held in the core, so their moment and levels are left out. Its PAW file is pslibrary's, regenerated with an added f projector that was set by agreement with VASP.", "The ground state's values with spin–orbit coupling are our DFT code's without it, plus the changes that VASP finds in r²SCAN, since our DFT code can't add it with our PAW files that hold 4f electrons in the core."], "values": {"band_gap_eV": 2.31, "gap_type": "indirect", "valence_top_at": "zone-boundary point k = (0, 0, 0.5)", "conduction_bottom_at": "near k = (0.65, 0, −0.57)", "least_direct_gap_eV": 2.68, "least_direct_gap_at": "zone-boundary point k = (0, 0, 0.5)", "band_gap_with_spin_orbit_eV": 2.26, "least_direct_gap_with_spin_orbit_eV": 2.63}, "structure": {"cell": {"a": 7.206, "b": 12.467, "c": 7.769, "beta": 107.94}, "sites": [["Tl", "2a", 0, 0, 0], ["Tl", "4g", 0, 0.3324, 0], ["La", "4h", 0, 0.1666, 0.5], ["Ho", "2d", 0, 0.5, 0.5], ["S", "4i", 0.251, 0, 0.708], ["S", "8j", 0.2272, 0.3409, 0.7036]], "relaxed_in": "r²SCAN+rVV10", "starting_structure": "a calculated one from the Alexandria database"}, "ground_state": {"method": "r²SCAN+rVV10", "program": "our DFT code", "energy_above_hull_meV_per_atom": 16, "band_gap_eV": 1.95, "band_gap_with_spin_orbit_eV": 1.9, "magnetic_order_without_4f_moments": "none"}, "notes_on_the_results": {"notes": ["The gap with spin–orbit coupling is HSE06's, less the 0.05 eV that the coupling takes from the gap in VASP's r²SCAN on this structure. That is only an estimate. The least direct gap with it is estimated in the same way. The coupling can't be added in our DFT code, since our PAW files with 4f electrons in the core are only scalar-relativistic."]}, "run_times": {"this_property": ["Our DFT code, HSE06 single point with band energies (12 atoms, 30 k-points, bands at 9 k-points): 5.4 min on 16 vCPUs (Intel Xeon)."]}}